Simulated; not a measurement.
{"formula": "HfB2O5", "space_group": "P2_1/c", "property": "Seebeck coefficient against doping and temperature", "of": {"carriers": "holes"}, "method": {"name": "Boltzmann equation at a constant relaxation time, on HSE06's bands with spin–orbit coupling, as our own script fitted them to its levels and r²SCAN's", "program": "The DFT code and BoltzTraP2 26.3.1", "known_error": "In our only tests with gaps over 1 eV in r²SCAN, on three oxides and TiCoSb, whose gaps reach 2.2 eV, it fell short of all 14 measured coefficients, typically by a third. Our checks add no k-points between the lines that a note describes, so a value can occasionally be off by several times what they show, above all where many bands cross near an edge, as in a supercell."}, "notes": ["Each mass is that of one parabolic band with as many holes and the same conductivity or Seebeck coefficient.", "The values without an axis are for grains of all orientations side by side. In so low a symmetry the axes are the conductivity's principal ones, which are found anew at each doping and temperature.", "While one sign of carrier conducts, the coefficient depends on how the relaxation time changes with energy, and not on its length. The second set of values has scattering in proportion to the density of states, which in doped crystals missed measurements by more, nearly always falling short, and sometimes had the wrong sign.", "Doping only moves the Fermi level in the static crystal's bands, which is crude at 10²¹ per cm³. Phonon drag and polarons are left out, and whether the crystal can be so doped or so heated isn't calculated.", "The remaining notes are on the crystal's structure and ground state.", "The gap in r²SCAN is typically 20 to 30% too narrow, by our tests."], "caution": "Some of these results are doubtful; see the notes after them.", "values": {"net_doping_per_cm3": [1e+18, 1e+19, 1e+20, 1e+21], "seebeck_coefficient_microvolt_per_K": {"300 K": [729, 531, 337, 163], "600 K": [820, 622, 424, 230], "900 K": [860, 662, 463, 266]}, "seebeck_coefficient_with_scattering_by_density_of_states_microvolt_per_K": {"300 K": [640, 442, 246, 74], "600 K": [750, 552, 354, 166], "900 K": [814, 615, 417, 225]}, "seebeck_coefficient_by_axis_microvolt_per_K": {"best conducting": {"300 K": [689, 491, 296, 122], "600 K": [782, 584, 386, 200], "900 K": [885, 686, 488, 289]}, "second": {"300 K": [767, 568, 372, 184], "600 K": [857, 658, 460, 262], "900 K": [853, 655, 457, 266]}, "third": {"300 K": [786, 588, 392, 206], "600 K": [832, 633, 434, 229], "900 K": [839, 641, 441, 237]}}, "conductivity_over_relaxation_time_1e18_per_ohm_m_s": {"300 K": [0.0068, 0.067, 0.66, 5.8], "600 K": [0.0042, 0.042, 0.42, 3.8], "900 K": [0.003, 0.03, 0.3, 2.9]}, "conductivity_over_relaxation_time_by_axis_1e18_per_ohm_m_s": {"best conducting": {"300 K": [0.011, 0.11, 1.0, 7.5], "600 K": [0.0048, 0.048, 0.48, 4.1], "900 K": [0.0032, 0.032, 0.32, 3.2]}, "second": {"300 K": [0.0051, 0.051, 0.52, 5.2], "600 K": [0.0039, 0.039, 0.39, 3.8], "900 K": [0.0031, 0.031, 0.31, 2.9]}, "third": {"300 K": [0.0043, 0.043, 0.43, 4.6], "600 K": [0.0038, 0.038, 0.38, 3.6], "900 K": [0.0028, 0.028, 0.27, 2.5]}}, "fermi_level_below_the_valence_band_top_eV": {"300 K": [-0.15, -0.09, -0.03, 0.04], "600 K": [-0.38, -0.26, -0.14, -0.01], "900 K": [-0.63, -0.45, -0.27, -0.08]}, "conductivity_mass_in_electron_masses": {"300 K": [4.2, 4.2, 4.2, 4.9], "600 K": [6.7, 6.7, 6.8, 7.3], "900 K": [9.3, 9.3, 9.3, 9.8]}, "seebeck_mass_in_electron_masses": {"300 K": [6.2, 6.2, 6.3, 6.9], "600 K": [6.3, 6.3, 6.3, 6.2], "900 K": [5.7, 5.7, 5.7, 5.6]}, "highest_power_factor_over_relaxation_time_1e10_W_per_m_K2_s": {"300 K": 15, "600 K": 20, "900 K": 20}, "doping_at_that_power_factor_per_cm3": {"300 K": 1e+21, "600 K": 1e+21, "900 K": 1e+21}, "seebeck_coefficient_at_that_power_factor_microvolt_per_K": {"300 K": 163, "600 K": 230, "900 K": 266}, "gap_of_these_bands_eV": 6.27}, "structure": {"cell": {"a": 4.384, "b": 6.906, "c": 8.97, "beta": 90.72}, "sites": [["Hf", "4e", 0.0012, 0.1123, 0.1707], ["B", "4e", 0.4643, 0.0869, 0.6664], ["B", "4e", 0.4727, 0.7293, 0.5764], ["O", "4e", 0.2132, 0.5903, 0.8206], ["O", "4e", 0.2315, 0.5971, 0.532], ["O", "4e", 0.3051, 0.1551, 0.8082], ["O", "4e", 0.3294, 0.6047, 0.1503], ["O", "4e", 0.3471, 0.2217, 0.5547]], "relaxed_in": "r²SCAN", "starting_structure": "a calculated one from the Materials Project"}, "ground_state": {"method": "r²SCAN", "program": "dft", "energy_above_hull_meV_per_atom": 0, "magnetic_order": "none"}, "notes_on_the_results": {"notes": ["The bands are r²SCAN's, corrected by a fit to HSE06's own levels at 39 k-points. Near the edges the fit misses a point that is left out of it by about 3 meV, on average.", "The bands have a gap of 6.27 eV, against a gap of 5.00 eV in r²SCAN with spin–orbit coupling.", "Within 0.3 eV of their top, the valence bands have maxima at the zone-boundary point k = (0.5, 0, 0) (one valley), at the zone-boundary point k = (0, 0.5, 0.5) (one valley, shared by 2 bands, 0.05 eV lower), at the zone-boundary point k = (0.5, 0.5, −0.5) (one valley, shared by 2 bands, 0.15 eV lower) and at a point near k = (0.31, 0, −0.13) (2 valleys, 0.25 eV lower). Here k is in the reciprocal axes of the conventional cell. Valleys with a barrier of under 15 meV between them count as one. Where two bands cross, the interpolation can make the crossing look like a valley.", "The sums count the calculated bands' states within 1.2 eV of the band edges, with BoltzTraP2's limit on the Fermi function's argument (fd._FD_XMAX) set to 60. For the second set, our script finds the mean squared velocity at each energy in bins of 0.005 meV, on up to eight randomly shifted k-meshes.", "BoltzTraP2 interpolated the bands from 610 k-points that symmetry leaves distinct, and misses further points near the edges by about 1 meV. The crystal's lattice planes lie up to 9.0 Å apart, so each k-point near a band edge was put on a line of 12 across the zone, at right angles to those planes. As a check, the sums were repeated with lines of half as many, and with a Fourier series that is smoother from one line to the next, each time with other random shifts. That changes the given tables of Seebeck coefficients and conductivities by 2% or less, with a coefficient's size taken as at least 86 μV/K and at most 500.", "The highest power factor is sought among the dopings of 10¹⁷ to 10²¹ per cm³ that give the coefficient the carriers' own sign, and leave the Fermi level within 0.5 eV of the gap. At 300, 600 and 900 K it is still rising at one of those limits."]}, "run_times": {"this_property": ["r²SCAN+SOC single point with band energies, 6 runs (32 atoms, 36 k-points): from 19 s (bands at 9 k-points) to 50 s (bands at 56 k-points) on 16 vCPUs (AMD EPYC), summing to 3.6 min.", "Gaussian-process model of a hybrid's correction to the bands, 3 runs: 1 to 3 s each on 4 vCPUs (AMD EPYC), summing to 6 s.", "HSE06+SOC single point with band energies, 5 runs (32 atoms, 16 k-points, bands at 6 k-points, light settings): 78 to 94 s each on 32 vCPUs (AMD EPYC), summing to 7.3 min.", "r²SCAN+SOC single point with band energies, 7 runs (32 atoms, 36 k-points): from 54 s to 3.8 min (both of those: bands at 62 k-points) on 16 vCPUs (Intel Xeon), summing to 15 min.", "BoltzTraP2, band interpolation and Boltzmann transport, 3 runs (32 atoms, 17 bands): from 22 s (310 irreducible k-points) to 35 s (610 irreducible k-points) on 4 vCPUs (AMD EPYC), summing to 83 s.", "BoltzTraP2, band interpolation and search for valleys (32 atoms, 17 bands, 183 irreducible k-points): 2 s on 4 vCPUs (AMD EPYC).", "Together these used 9.1 vCPU-hours."]}}